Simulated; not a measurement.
{"material": "amorphous SiO₂/largely crystalline HfO₂ with an oxide layer of 50% La and 50% Mo", "family": "dipole layers between amorphous silica and largely crystalline hafnia", "design": {"dopant": "La", "codopant": "Mo", "share": 50}, "added_cations_1e14_per_cm2": {"La": 3.63, "Mo": 3.63}, "method": "Learned potentials made this structure. NEP89 quenched the two films, and PET-MAD relaxed them, and then, with every mass set to 25 u, melted the middle of the stack at 5000 K, held it at 3200 K for 4.5 ps, cooled it to 1400 K in 9 ps and then to 100 K, and relaxed it. r²SCAN at 500 eV (PAW, Γ point, dipole correction) then relaxed it for up to 12 steps, towards 0.12 eV/Å. Atoms tagged 0 stayed where the potentials put them, and those tagged 2 moved as one body. The undoped stacks' and crystalline oxides' values were calculated beforehand in the DFT code, with the same PAW files. A threshold shift is the vacuum step of a blank, which is the same stack with a layer of HfO₂, less this stack's.", "check_against_measurements": "This method missed its check: for six elements, differences between mean shifts were 0.32 V off, where 0.25 was allowed and predicting no change gives 0.44. That supports a large change's direction, and not its size. The other quantities are unchecked. No measured shift was compared for Mo.", "limits": "There is no silicon channel, gate metal or fixed charge, and the layer was put at the interface by hand. The potentials have no explicit long-range electrostatics. PET-MAD's energies favour large dipoles more than r²SCAN's do, so it probably exaggerates differences between layers. The slab's free faces can set its gap. The melt's height is fixed by an assumed volume for each oxide, which the added thickness mostly repeats.", "note": "This is one small glass. Its step scatters from glass to glass by 0.6 to 1.2 V, depending on the layer, so only the mean of many is a prediction. A state's shares are as the DFT code divides it among the atoms, and another division would give other shares.", "zero_of_the_shifts": "The blank only adds HfO₂ to HfO₂, which should shift nothing, yet its vacuum step lies 0.26 ± 0.05 V from that of the stack with no layer, for an unknown cause. So the zero of these shifts is unsure by about that much, and those from the blank were mostly more negative than the measured ones.", "threshold_shift_of_all_cells_V": {"mean": -0.446, "standard_error": 0.066, "cells": 127, "mean_from_the_stack_with_no_layer": -0.179}, "r2SCAN": {"vacuum_step_hafnia_less_silica_eV": 0.128, "slab_gap_eV": 1.041, "highest_filled_state_shares": {"O": 0.95, "Si": 0.0, "Hf": 0.05, "Mo": 0.0, "La": 0.0}, "lowest_empty_state_shares": {"O": 0.38, "Si": 0.03, "Hf": 0.0, "Mo": 0.59, "La": 0.0}, "threshold_shift_V": -1.768, "largest_force_left_eV_per_angstrom": 0.101, "dopants": {"La": {"effective_coordination_number": 5.58, "oxygen_bond_angstrom": 2.422, "share_of_its_oxygens_on_Si": 0.23, "share_of_its_oxygens_on_Hf": 0.77}, "Mo": {"effective_coordination_number": 4.37, "oxygen_bond_angstrom": 1.815, "share_of_its_oxygens_on_Si": 0.33, "share_of_its_oxygens_on_Hf": 0.39}}, "Si_O_Si_bridges": 40, "oxygens_on_one_Si": 16, "O_O_bonds": 0}, "HSE06_on_that_structure": {"vacuum_step_hafnia_less_silica_eV": 0.096, "slab_gap_eV": 2.049}, "structure_from_the_learned_potentials": {"cell_angstrom": [10.5, 10.5, 30.0], "elements": "O O Si O Si O Si O O O O Si O Si O O Si O O O O O O Si O O O O Si O O O Si Si Si O O Si O O Si O Si O O Si Si O O Si O Si Si O Si Si O O O O O O O O O O O Si O O Si Si O O Hf Hf O O O Hf Hf O O O O Hf Hf O Hf O Hf Hf O O O O O O O Hf Hf O O O O O O O O O Hf Hf O O O Hf Hf O O Hf O Hf O O O O Hf O Hf Hf O Hf Hf O O O O O Hf O Hf O O O Mo O O O Mo O O La O O Mo O O O O O O Mo O O O La La O La O", "tags": "00001100111011010101000000110000100001011011001110101111010001100100101011122122111212212221211121221111211112211212122221222111222112221212122111111111111111111111111111", "positions_angstrom": [[2.664, 7.051, 7.427], [5.564, 3.476, 7.898], [6.219, 0.589, 6.928], [2.446, 10.055, 8.838], [4.236, 2.545, 11.691], [7.754, 1.769, 10.612], [6.163, 3.412, 6.398], [1.375, 8.033, 5.394], [7.137, 10.055, 10.22], [6.654, 6.843, 9.924], [8.943, 0.338, 16.547], [8.824, 4.387, 7.216], [10.149, 4.521, 11.549], [6.897, 6.493, 13.158], [7.292, 1.156, 8.04], [10.34, 1.718, 12.08], [5.41, 6.345, 5.904], [4.055, 6.936, 9.861], [6.736, 7.254, 5.595], [8.302, 6.379, 12.328], [0.376, 8.959, 7.646], [8.032, 5.595, 7.896], [9.531, 3.603, 8.456], [0.558, 3.048, 8.478], [3.46, 4.846, 8.477], [6.916, 9.828, 6.194], [4.693, 3.122, 13.157], [6.959, 0.376, 12.921], [0.179, 8.973, 6.047], [4.008, 6.889, 5.21], [3.392, 2.081, 8.498], [5.607, 4.732, 5.58], [4.596, 2.782, 14.761], [7.649, 8.38, 6.386], [3.836, 6.4, 8.354], [9.908, 4.815, 6.075], [5.872, 1.86, 5.931], [0.404, 2.84, 15.17], [5.21, 6.528, 7.503], [9.676, 0.15, 9.242], [6.498, 4.922, 15.669], [7.77, 8.082, 7.996], [5.359, 7.214, 10.834], [9.263, 6.609, 9.929], [9.162, 8.438, 5.748], [3.307, 0.58, 7.876], [7.927, 6.798, 8.972], [0.372, 6.894, 12.06], [6.656, 7.894, 13.884], [0.934, 4.253, 5.97], [2.601, 2.363, 11.923], [4.21, 3.451, 8.762], [8.098, 0.646, 9.4], [2.426, 10.268, 17.298], [0.683, 9.865, 8.959], [6.697, 0.695, 11.355], [0.987, 2.714, 5.348], [4.489, 3.479, 10.394], [1.383, 4.032, 7.499], [1.86, 5.415, 5.336], [4.829, 0.07, 7.624], [1.069, 2.968, 9.981], [0.897, 3.491, 13.75], [2.594, 0.757, 6.421], [7.766, 3.491, 6.416], [2.385, 8.882, 12.978], [0.278, 0.039, 5.541], [2.464, 6.873, 5.807], [5.146, 8.672, 11.437], [0.528, 1.597, 7.73], [9.578, 6.062, 11.438], [1.073, 1.298, 6.2], [3.884, 5.198, 18.333], [5.173, 0.084, 21.245], [4.593, 1.567, 20.112], [2.456, 8.701, 24.369], [0.986, 8.704, 22.976], [6.476, 0.728, 16.946], [8.957, 8.712, 22.768], [2.458, 1.699, 24.368], [0.829, 1.69, 20.268], [0.201, 0.869, 18.586], [2.582, 0.707, 20.267], [1.31, 10.452, 24.79], [4.002, 2.162, 18.084], [2.457, 5.197, 24.366], [10.374, 3.45, 23.253], [10.326, 3.377, 21.085], [7.711, 5.202, 24.353], [3.755, 6.95, 24.739], [5.12, 6.951, 23.263], [9.699, 8.737, 20.422], [3.754, 10.45, 24.744], [6.616, 1.719, 19.623], [10.404, 10.48, 21.117], [0.919, 3.506, 16.586], [8.957, 1.701, 22.771], [4.608, 10.301, 18.833], [0.989, 5.2, 22.97], [5.118, 10.451, 23.266], [2.528, 9.492, 19.126], [4.561, 8.908, 16.203], [0.706, 8.615, 19.052], [0.188, 8.634, 16.24], [3.703, 8.705, 22.783], [2.36, 5.702, 20.551], [10.366, 6.907, 21.088], [4.933, 3.446, 21.001], [6.244, 7.314, 18.104], [6.232, 8.702, 22.97], [5.121, 3.45, 23.263], [0.554, 5.181, 20.28], [8.992, 4.966, 19.321], [6.235, 1.699, 22.976], [1.707, 3.272, 19.294], [10.376, 6.952, 23.252], [4.293, 7.133, 17.193], [9.008, 6.954, 24.721], [6.564, 10.449, 24.788], [7.71, 8.703, 24.355], [8.96, 5.203, 22.768], [0.416, 0.068, 16.759], [1.31, 3.451, 24.79], [9.006, 10.454, 24.731], [3.706, 1.698, 22.782], [8.807, 2.666, 18.357], [7.956, 0.84, 18.308], [10.195, 9.493, 13.103], [7.712, 1.7, 24.359], [10.372, 10.454, 23.256], [3.755, 3.447, 24.739], [4.487, 0.321, 16.901], [4.238, 5.312, 20.429], [6.235, 5.202, 22.969], [6.565, 3.455, 24.784], [1.313, 6.949, 24.784], [3.705, 7.918, 19.01], [9.005, 3.453, 24.724], [9.504, 4.204, 17.344], [3.706, 5.197, 22.783], [2.818, 3.681, 17.605], [0.988, 1.702, 22.974], [6.566, 6.953, 24.783], [7.919, 7.325, 20.248], [0.852, 8.668, 12.2], [2.249, 6.977, 16.718], [9.295, 3.101, 15.437], [6.049, 3.32, 15.42], [0.82, 3.046, 11.892], [3.404, 3.38, 15.632], [6.49, 5.096, 19.5], [4.978, 9.301, 13.537], [5.622, 6.216, 12.137], [7.101, 5.285, 14.226], [0.442, 6.98, 16.924], [0.625, 5.502, 18.22], [5.229, 5.837, 15.993], [5.147, 6.852, 21.168], [0.797, 9.133, 10.422], [8.208, 9.723, 19.438], [4.708, 1.146, 14.934], [7.644, 6.352, 18.794], [0.756, 1.265, 15.218], [7.634, 4.971, 16.861], [10.311, 5.897, 15.752], [7.662, 1.355, 14.928], [7.73, 3.468, 20.714], [9.103, 7.057, 17.831], [5.898, 8.772, 20.213], [5.093, 1.172, 11.391]]}, "structure_after_r2SCAN": {"cell_angstrom": [10.5, 10.5, 30.0], "elements": "O O Si O Si O Si O O O O Si O Si O O Si O O O O O O Si O O O O Si O O O Si Si Si O O Si O O Si O Si O O Si Si O O Si O Si Si O Si Si O O O O O O O O O O O Si O O Si Si O O Hf Hf O O O Hf Hf O O O O Hf Hf O Hf O Hf Hf O O O O O O O Hf Hf O O O O O O O O O Hf Hf O O O Hf Hf O O Hf O Hf O O O O Hf O Hf Hf O Hf Hf O O O O O Hf O Hf O O O Mo O O O Mo O O La O O Mo O O O O O O Mo O O O La La O La O", "tags": "00001100111011010101000000110000100001011011001110101111010001100100101011122122111212212221211121221111211112211212122221222111222112221212122111111111111111111111111111", "positions_angstrom": [[2.664, 7.051, 7.427], [5.564, 3.476, 7.898], [6.219, 0.589, 6.928], [2.446, 10.055, 8.838], [4.242, 2.41, 11.58], [7.723, 1.632, 10.622], [6.163, 3.412, 6.398], [1.375, 8.033, 5.394], [7.153, 9.933, 10.078], [6.676, 6.79, 9.897], [9.012, 0.09, 16.291], [8.824, 4.387, 7.216], [10.204, 4.454, 11.506], [6.92, 6.338, 13.077], [7.292, 1.156, 8.04], [10.343, 1.644, 11.955], [5.41, 6.345, 5.904], [4.056, 6.936, 9.85], [6.736, 7.254, 5.595], [8.302, 6.268, 12.217], [0.376, 8.959, 7.646], [8.032, 5.595, 7.896], [9.531, 3.603, 8.456], [0.558, 3.048, 8.478], [3.46, 4.846, 8.477], [6.916, 9.828, 6.194], [4.742, 2.958, 13.025], [6.882, 0.14, 12.793], [0.179, 8.973, 6.047], [4.008, 6.889, 5.21], [3.392, 2.081, 8.498], [5.607, 4.732, 5.58], [4.618, 2.559, 14.602], [7.649, 8.38, 6.386], [3.836, 6.4, 8.354], [9.908, 4.815, 6.075], [5.872, 1.86, 5.931], [0.499, 2.597, 15.012], [5.21, 6.528, 7.503], [9.695, 0.15, 9.231], [6.523, 4.667, 15.456], [7.77, 8.082, 7.996], [5.385, 7.189, 10.786], [9.313, 6.585, 9.887], [9.162, 8.438, 5.748], [3.307, 0.58, 7.876], [7.956, 6.795, 8.964], [0.367, 6.844, 12.037], [6.732, 7.698, 13.881], [0.934, 4.253, 5.97], [2.619, 2.189, 11.812], [4.21, 3.451, 8.762], [8.109, 0.594, 9.371], [2.466, 10.008, 17.083], [0.696, 9.861, 8.955], [6.632, 0.501, 11.244], [0.987, 2.714, 5.348], [4.503, 3.453, 10.374], [1.383, 4.032, 7.499], [1.86, 5.415, 5.336], [4.829, 0.07, 7.624], [1.152, 2.987, 9.935], [1.022, 3.359, 13.655], [2.594, 0.757, 6.421], [7.766, 3.491, 6.416], [2.399, 8.773, 12.932], [0.278, 0.039, 5.541], [2.464, 6.873, 5.807], [5.218, 8.66, 11.359], [0.528, 1.597, 7.73], [9.614, 5.977, 11.382], [1.073, 1.298, 6.2], [3.946, 4.944, 18.084], [5.231, -0.194, 20.951], [4.611, 1.296, 19.872], [2.5, 8.406, 24.052], [1.03, 8.409, 22.658], [6.516, 0.456, 16.677], [9.001, 8.417, 22.451], [2.502, 1.404, 24.051], [0.882, 1.398, 20.038], [0.238, 0.654, 18.326], [2.635, 0.419, 19.995], [1.354, 10.158, 24.472], [4.035, 1.89, 17.828], [2.501, 4.902, 24.049], [10.418, 3.156, 22.936], [10.352, 3.076, 20.782], [7.755, 4.908, 24.036], [3.799, 6.655, 24.421], [5.164, 6.657, 22.946], [9.737, 8.44, 20.093], [3.798, 10.155, 24.427], [6.649, 1.437, 19.354], [10.496, 10.149, 20.804], [0.959, 3.231, 16.447], [9.001, 1.407, 22.454], [4.65, 10.022, 18.582], [1.033, 4.905, 22.653], [5.162, 10.156, 22.948], [2.58, 9.195, 18.89], [4.566, 8.658, 15.969], [0.748, 8.347, 18.69], [0.259, 8.369, 15.954], [3.747, 8.41, 22.466], [2.396, 5.552, 20.258], [10.408, 6.636, 20.772], [4.982, 3.164, 20.71], [6.313, 7.067, 17.804], [6.276, 8.408, 22.652], [5.165, 3.156, 22.945], [0.624, 4.903, 20.033], [9.06, 4.714, 19.05], [6.279, 1.405, 22.659], [1.85, 3.02, 19.156], [10.42, 6.657, 22.934], [4.322, 6.863, 16.956], [9.052, 6.66, 24.404], [6.608, 10.154, 24.47], [7.754, 8.408, 24.037], [9.004, 4.909, 22.451], [0.476, -0.201, 16.527], [1.354, 3.157, 24.472], [9.05, 10.159, 24.414], [3.75, 1.403, 22.465], [8.806, 2.42, 18.056], [7.98, 0.585, 18.042], [10.211, 9.46, 13.064], [7.756, 1.406, 24.042], [10.416, 10.159, 22.939], [3.799, 3.152, 24.421], [4.513, 0.079, 16.696], [4.246, 5.038, 20.185], [6.279, 4.908, 22.651], [6.609, 3.16, 24.467], [1.357, 6.654, 24.467], [3.781, 7.646, 18.752], [9.049, 3.158, 24.407], [9.55, 3.979, 17.109], [3.75, 4.903, 22.465], [2.86, 3.434, 17.414], [1.032, 1.408, 22.656], [6.61, 6.658, 24.465], [7.951, 7.049, 19.985], [0.856, 8.606, 12.169], [2.305, 6.708, 16.448], [9.385, 2.848, 15.188], [6.08, 3.064, 15.262], [0.865, 2.95, 11.829], [3.415, 3.175, 15.434], [6.538, 4.831, 19.199], [4.984, 9.063, 13.528], [5.596, 6.186, 12.084], [7.108, 5.02, 14.001], [0.496, 6.732, 16.694], [0.708, 5.25, 17.982], [5.247, 5.576, 15.741], [5.205, 6.558, 20.862], [0.802, 9.115, 10.408], [8.252, 9.46, 19.148], [4.676, 0.924, 14.739], [7.681, 6.088, 18.517], [0.89, 1.035, 15.018], [7.68, 4.751, 16.614], [10.36, 5.621, 15.541], [7.737, 1.133, 14.712], [7.759, 3.193, 20.426], [9.172, 6.816, 17.596], [5.959, 8.495, 19.936], [5.066, 1.049, 11.202]]}, "run_times": ["melt and quench of 2 cells with the learned potential PET-MAD, 64 runs (170 atoms): 2,538 to 6,444 s each on 4 vCPUs (AMD EPYC, Intel Xeon).", "r²SCAN relaxation, 128 runs (170 atoms): 143 to 1,009 s each on 16 vCPUs (AMD EPYC, Intel Xeon).", "HSE06 single point, 4 runs (170 atoms): 505 to 1,265 s each on 16 vCPUs (AMD EPYC, Intel Xeon)."]}